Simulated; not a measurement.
{"series": "Wet etching by HF, with 3 further water molecules: Si(SiH₃)(OH)R–SiH₃", "what_changes": "the group R on the centre", "about": "These values are gathered from the members' own records, and the series may have further members that aren't given here. A pair of members is compared in the methods that have both. The methods disagree on it if two put it in opposite orders, each by more than any stated margin, and it's otherwise too close to tell if one is within that margin. Signs are counted likewise. A percentage is null where the mean size is within the margin. Agreement between methods doesn't show that they're right.", "quantities": [{"quantity": "the free-energy barrier at 25 °C, in kJ/mol, as the largest rise from the separate reactants, their complex or an intermediate", "methods_and_checks": ["Each cluster is a free molecule, whose name gives the bond that breaks after a dash, or as atoms 1 and 2 of its SMILES, and one step's rate isn't a film's etch rate. The functionals' values are def2-TZVPD single points by PySCF 2.15.1, in SMD water unless another continuum is named, on B3LYP-D4's structures, which a learned potential proposed, and with B3LYP-D4's vibrations. Any CCSD(T) is Psi4 1.11's DLPNO, with MP2's correction to the basis limit and ωB97M-V's solvation. The separate reactants are the cluster alone, and the etchant with its waters, each at 1 mol/L but for water, which is pure. Every method's barrier is along the path whose top is the lowest found by ωB97M-V, though it may start from a minimum beside that path, and every method's highest free energy is on that same path, which needn't be the lowest by the other methods. These calculations missed their check against measurements. ωB97M-V's barriers are 13 kJ/mol (17%) off on average for molecules in water, and order 49 of 53 clearly different pairs rightly, but its differences are about as far off as the measured ones are large. Against films' etch rates it's 27 kJ/mol (30%) off for Si, Ge and their compounds, and 44 (54%) too low for metals' oxides. It orders only 24 of 35 clear pairs of films rightly, and wrongly makes nitride faster than silica in dilute HF, and Ge slower than Si in H₂O₂."], "members": [{"member": "Si(SiH₃)₂(OH)–SiH₃", "note": "Associative.", "ωB97M-V": 93.2, "PBE0-D3(BJ)": 97.1, "r²SCAN-D4": 93.0, "LC-ωPBE-D3(BJ)": 110.1, "CCSD(T)": 105.8, "ωB97M-V in C-PCM": 105.5}, {"member": "Si(GeH₃)(SiH₃)(OH)–SiH₃", "note": "Associative.", "ωB97M-V": 90.4, "PBE0-D3(BJ)": 94.7, "r²SCAN-D4": 92.0, "LC-ωPBE-D3(BJ)": 107.8, "ωB97M-V in C-PCM": 105.1}, {"member": "Si(SiH₃)(SnH₃)(OH)–SiH₃", "note": "Associative. Its record lists a doubt.", "ωB97M-V": 94.1, "PBE0-D3(BJ)": 98.2, "r²SCAN-D4": 96.5, "LC-ωPBE-D3(BJ)": 111.4, "ωB97M-V in C-PCM": 109.0}, {"member": "Si(SiH₃)(CH₃)(OH)–SiH₃", "note": "Associative.", "ωB97M-V": 83.5, "PBE0-D3(BJ)": 89.5, "r²SCAN-D4": 87.3, "LC-ωPBE-D3(BJ)": 103.1, "CCSD(T)": 96.2, "ωB97M-V in C-PCM": 95.6}, {"member": "Si(OSiH₃)(SiH₃)(OH)–SiH₃", "note": "Associative.", "ωB97M-V": 72.7, "PBE0-D3(BJ)": 77.1, "r²SCAN-D4": 71.9, "LC-ωPBE-D3(BJ)": 90.5, "ωB97M-V in C-PCM": 84.2}, {"member": "Si(BH₃⁻)(SiH₃)(OH)–SiH₃", "note": "Direct.", "ωB97M-V": 97.2, "PBE0-D3(BJ)": 103.1, "r²SCAN-D4": 99.4, "LC-ωPBE-D3(BJ)": 117.0, "CCSD(T)": 111.8, "ωB97M-V in C-PCM": 103.6}, {"member": "Si(SiH₃)(PH₂)(OH)–SiH₃", "note": "Associative.", "ωB97M-V": 92.8, "PBE0-D3(BJ)": 94.2, "r²SCAN-D4": 93.5, "LC-ωPBE-D3(BJ)": 109.8, "CCSD(T)": 104.8, "ωB97M-V in C-PCM": 102.9}, {"member": "Si(AsH₂)(SiH₃)(OH)–SiH₃", "note": "Associative.", "ωB97M-V": 94.4, "PBE0-D3(BJ)": 97.9, "r²SCAN-D4": 97.0, "LC-ωPBE-D3(BJ)": 111.7, "ωB97M-V in C-PCM": 107.6}], "agreement": {"margin": 4.0, "all methods": {"on_each_member's_sign": {"agree": 8, "disagree": 0}, "on_each_pair's_order": {"agree": 13, "disagree": 1, "too_close_to_tell": 14}}, "PBE0-D3(BJ) against ωB97M-V": {"on_each_member's_sign": {"agree": 8, "disagree": 0}, "on_each_pair's_order": {"agree": 15, "disagree": 0, "too_close_to_tell": 13}, "mean_difference": 4.19, "mean_absolute_difference_as_percent_of_the_mean_size": 4.7, "mean_absolute_difference_in_changes_between_members_as_percent_of_their_mean_size": 19.3}, "r²SCAN-D4 against ωB97M-V": {"on_each_member's_sign": {"agree": 8, "disagree": 0}, "on_each_pair's_order": {"agree": 15, "disagree": 0, "too_close_to_tell": 13}, "mean_difference": 1.54, "mean_absolute_difference_as_percent_of_the_mean_size": 2.0, "mean_absolute_difference_in_changes_between_members_as_percent_of_their_mean_size": 21.9}, "LC-ωPBE-D3(BJ) against ωB97M-V": {"on_each_member's_sign": {"agree": 8, "disagree": 0}, "on_each_pair's_order": {"agree": 15, "disagree": 0, "too_close_to_tell": 13}, "mean_difference": 17.9, "mean_absolute_difference_as_percent_of_the_mean_size": 19.9, "mean_absolute_difference_in_changes_between_members_as_percent_of_their_mean_size": 14.7}, "ωB97M-V in C-PCM against ωB97M-V": {"on_each_member's_sign": {"agree": 8, "disagree": 0}, "on_each_pair's_order": {"agree": 13, "disagree": 0, "too_close_to_tell": 15}, "mean_difference": 11.9, "mean_absolute_difference_as_percent_of_the_mean_size": 13.3, "mean_absolute_difference_in_changes_between_members_as_percent_of_their_mean_size": 37.0}, "CCSD(T) against ωB97M-V": {"on_each_member's_sign": {"agree": 4, "disagree": 0}, "on_each_pair's_order": {"agree": 4, "disagree": 0, "too_close_to_tell": 2}, "mean_difference": 13.0, "mean_absolute_difference_as_percent_of_the_mean_size": 14.2, "mean_absolute_difference_in_changes_between_members_as_percent_of_their_mean_size": 19.0}}}, {"quantity": "the path's highest free energy above the separate reactants at 25 °C, in kJ/mol", "methods_and_checks": ["Each cluster is a free molecule, whose name gives the bond that breaks after a dash, or as atoms 1 and 2 of its SMILES, and one step's rate isn't a film's etch rate. The functionals' values are def2-TZVPD single points by PySCF 2.15.1, in SMD water unless another continuum is named, on B3LYP-D4's structures, which a learned potential proposed, and with B3LYP-D4's vibrations. Any CCSD(T) is Psi4 1.11's DLPNO, with MP2's correction to the basis limit and ωB97M-V's solvation. The separate reactants are the cluster alone, and the etchant with its waters, each at 1 mol/L but for water, which is pure. Every method's barrier is along the path whose top is the lowest found by ωB97M-V, though it may start from a minimum beside that path, and every method's highest free energy is on that same path, which needn't be the lowest by the other methods. These calculations missed their check against measurements. ωB97M-V's barriers are 13 kJ/mol (17%) off on average for molecules in water, and order 49 of 53 clearly different pairs rightly, but its differences are about as far off as the measured ones are large. Against films' etch rates it's 27 kJ/mol (30%) off for Si, Ge and their compounds, and 44 (54%) too low for metals' oxides. It orders only 24 of 35 clear pairs of films rightly, and wrongly makes nitride faster than silica in dilute HF, and Ge slower than Si in H₂O₂."], "members": [{"member": "Si(SiH₃)₂(OH)–SiH₃", "ωB97M-V": 93.2, "PBE0-D3(BJ)": 97.1, "r²SCAN-D4": 93.0, "LC-ωPBE-D3(BJ)": 110.1, "CCSD(T)": 105.8, "ωB97M-V in C-PCM": 105.5}, {"member": "Si(GeH₃)(SiH₃)(OH)–SiH₃", "ωB97M-V": 90.4, "PBE0-D3(BJ)": 94.7, "r²SCAN-D4": 92.0, "LC-ωPBE-D3(BJ)": 107.8, "ωB97M-V in C-PCM": 105.1}, {"member": "Si(SiH₃)(SnH₃)(OH)–SiH₃", "ωB97M-V": 94.1, "PBE0-D3(BJ)": 98.2, "r²SCAN-D4": 96.5, "LC-ωPBE-D3(BJ)": 111.4, "ωB97M-V in C-PCM": 109.0}, {"member": "Si(SiH₃)(CH₃)(OH)–SiH₃", "ωB97M-V": 83.5, "PBE0-D3(BJ)": 89.5, "r²SCAN-D4": 87.3, "LC-ωPBE-D3(BJ)": 103.1, "CCSD(T)": 96.2, "ωB97M-V in C-PCM": 95.6}, {"member": "Si(OSiH₃)(SiH₃)(OH)–SiH₃", "ωB97M-V": 72.7, "PBE0-D3(BJ)": 77.1, "r²SCAN-D4": 71.9, "LC-ωPBE-D3(BJ)": 90.5, "ωB97M-V in C-PCM": 84.2}, {"member": "Si(BH₃⁻)(SiH₃)(OH)–SiH₃", "ωB97M-V": 97.2, "PBE0-D3(BJ)": 103.1, "r²SCAN-D4": 99.4, "LC-ωPBE-D3(BJ)": 117.0, "CCSD(T)": 111.8, "ωB97M-V in C-PCM": 103.6}, {"member": "Si(SiH₃)(PH₂)(OH)–SiH₃", "ωB97M-V": 92.8, "PBE0-D3(BJ)": 94.2, "r²SCAN-D4": 93.5, "LC-ωPBE-D3(BJ)": 109.8, "CCSD(T)": 104.8, "ωB97M-V in C-PCM": 102.9}, {"member": "Si(AsH₂)(SiH₃)(OH)–SiH₃", "ωB97M-V": 94.4, "PBE0-D3(BJ)": 97.9, "r²SCAN-D4": 97.0, "LC-ωPBE-D3(BJ)": 111.7, "ωB97M-V in C-PCM": 107.6}], "agreement": {"margin": 4.0, "all methods": {"on_each_member's_sign": {"agree": 8, "disagree": 0}, "on_each_pair's_order": {"agree": 13, "disagree": 1, "too_close_to_tell": 14}}, "PBE0-D3(BJ) against ωB97M-V": {"on_each_member's_sign": {"agree": 8, "disagree": 0}, "on_each_pair's_order": {"agree": 15, "disagree": 0, "too_close_to_tell": 13}, "mean_difference": 4.19, "mean_absolute_difference_as_percent_of_the_mean_size": 4.7, "mean_absolute_difference_in_changes_between_members_as_percent_of_their_mean_size": 19.3}, "r²SCAN-D4 against ωB97M-V": {"on_each_member's_sign": {"agree": 8, "disagree": 0}, "on_each_pair's_order": {"agree": 15, "disagree": 0, "too_close_to_tell": 13}, "mean_difference": 1.54, "mean_absolute_difference_as_percent_of_the_mean_size": 2.0, "mean_absolute_difference_in_changes_between_members_as_percent_of_their_mean_size": 21.9}, "LC-ωPBE-D3(BJ) against ωB97M-V": {"on_each_member's_sign": {"agree": 8, "disagree": 0}, "on_each_pair's_order": {"agree": 15, "disagree": 0, "too_close_to_tell": 13}, "mean_difference": 17.9, "mean_absolute_difference_as_percent_of_the_mean_size": 19.9, "mean_absolute_difference_in_changes_between_members_as_percent_of_their_mean_size": 14.7}, "ωB97M-V in C-PCM against ωB97M-V": {"on_each_member's_sign": {"agree": 8, "disagree": 0}, "on_each_pair's_order": {"agree": 13, "disagree": 0, "too_close_to_tell": 15}, "mean_difference": 11.9, "mean_absolute_difference_as_percent_of_the_mean_size": 13.3, "mean_absolute_difference_in_changes_between_members_as_percent_of_their_mean_size": 37.0}, "CCSD(T) against ωB97M-V": {"on_each_member's_sign": {"agree": 4, "disagree": 0}, "on_each_pair's_order": {"agree": 4, "disagree": 0, "too_close_to_tell": 2}, "mean_difference": 13.0, "mean_absolute_difference_as_percent_of_the_mean_size": 14.2, "mean_absolute_difference_in_changes_between_members_as_percent_of_their_mean_size": 19.0}}}, {"quantity": "the free energy of the whole reaction with the neutral reagent, between separate molecules with no explicit water at 25 °C, in kJ/mol", "methods_and_checks": ["Each cluster is a free molecule, whose name gives the bond that breaks after a dash, or as atoms 1 and 2 of its SMILES, and one step's rate isn't a film's etch rate. The functionals' values are def2-TZVPD single points by PySCF 2.15.1, in SMD water unless another continuum is named, on B3LYP-D4's structures, which a learned potential proposed, and with B3LYP-D4's vibrations. Any CCSD(T) is Psi4 1.11's DLPNO, with MP2's correction to the basis limit and ωB97M-V's solvation. The separate reactants are the cluster alone, and the etchant with its waters, each at 1 mol/L but for water, which is pure.", "Against eight measured equilibria, ωB97M-V's net reactions are 28 kJ/mol (109%) too favourable for the four in which HF replaces a borate's OH, and 6 (47%) off on average for the rest.", "Against the NBS tables (Wagman et al., J. Phys. Chem. Ref. Data 11, Suppl. 2, 1982), ωB97M-V in SMD hydrates a lone HF 14 kJ/mol (43%) too weakly, and a water 4 kJ/mol (16%) too strongly, which by itself makes the side with HF too high."], "members": [{"member": "Si(SiH₃)₂(OH)–SiH₃", "ωB97M-V": -133.3, "PBE0-D3(BJ)": -108.3, "r²SCAN-D4": -126.1, "LC-ωPBE-D3(BJ)": -116.9, "CCSD(T)": -126.3, "ωB97M-V in C-PCM": -134.7}, {"member": "Si(GeH₃)(SiH₃)(OH)–SiH₃", "ωB97M-V": -135.4, "PBE0-D3(BJ)": -110.3, "r²SCAN-D4": -128.3, "LC-ωPBE-D3(BJ)": -119.0, "CCSD(T)": -128.2, "ωB97M-V in C-PCM": -136.0}, {"member": "Si(SiH₃)(SnH₃)(OH)–SiH₃", "ωB97M-V": -132.0, "PBE0-D3(BJ)": -106.6, "r²SCAN-D4": -124.4, "LC-ωPBE-D3(BJ)": -115.4, "CCSD(T)": -123.6, "ωB97M-V in C-PCM": -132.3}, {"member": "Si(SiH₃)(CH₃)(OH)–SiH₃", "ωB97M-V": -154.8, "PBE0-D3(BJ)": -130.3, "r²SCAN-D4": -148.6, "LC-ωPBE-D3(BJ)": -139.0, "CCSD(T)": -148.1, "ωB97M-V in C-PCM": -156.3}, {"member": "Si(OSiH₃)(SiH₃)(OH)–SiH₃", "ωB97M-V": -163.4, "PBE0-D3(BJ)": -139.6, "r²SCAN-D4": -159.2, "LC-ωPBE-D3(BJ)": -146.7, "CCSD(T)": -158.3, "ωB97M-V in C-PCM": -165.1}, {"member": "Si(BH₃⁻)(SiH₃)(OH)–SiH₃", "ωB97M-V": -148.5, "PBE0-D3(BJ)": -123.8, "r²SCAN-D4": -140.4, "LC-ωPBE-D3(BJ)": -133.9, "CCSD(T)": -140.8, "ωB97M-V in C-PCM": -150.0}, {"member": "Si(SiH₃)(PH₂)(OH)–SiH₃", "ωB97M-V": -142.2, "PBE0-D3(BJ)": -117.3, "r²SCAN-D4": -135.9, "LC-ωPBE-D3(BJ)": -125.3, "CCSD(T)": -134.9, "ωB97M-V in C-PCM": -143.5}, {"member": "Si(AsH₂)(SiH₃)(OH)–SiH₃", "ωB97M-V": -140.8, "PBE0-D3(BJ)": -115.4, "r²SCAN-D4": -134.1, "LC-ωPBE-D3(BJ)": -123.8, "CCSD(T)": -133.2, "ωB97M-V in C-PCM": -141.6}], "agreement": {"margin": 4.0, "all methods": {"on_each_member's_sign": {"agree": 8, "disagree": 0}, "on_each_pair's_order": {"agree": 24, "disagree": 0, "too_close_to_tell": 4}}, "PBE0-D3(BJ) against ωB97M-V": {"on_each_member's_sign": {"agree": 8, "disagree": 0}, "on_each_pair's_order": {"agree": 24, "disagree": 0, "too_close_to_tell": 4}, "mean_difference": 24.9, "mean_absolute_difference_as_percent_of_the_mean_size": 17.3, "mean_absolute_difference_in_changes_between_members_as_percent_of_their_mean_size": 4.6}, "r²SCAN-D4 against ωB97M-V": {"on_each_member's_sign": {"agree": 8, "disagree": 0}, "on_each_pair's_order": {"agree": 24, "disagree": 0, "too_close_to_tell": 4}, "mean_difference": 6.68, "mean_absolute_difference_as_percent_of_the_mean_size": 4.6, "mean_absolute_difference_in_changes_between_members_as_percent_of_their_mean_size": 10.2}, "LC-ωPBE-D3(BJ) against ωB97M-V": {"on_each_member's_sign": {"agree": 8, "disagree": 0}, "on_each_pair's_order": {"agree": 24, "disagree": 0, "too_close_to_tell": 4}, "mean_difference": 16.3, "mean_absolute_difference_as_percent_of_the_mean_size": 11.3, "mean_absolute_difference_in_changes_between_members_as_percent_of_their_mean_size": 6.4}, "CCSD(T) against ωB97M-V": {"on_each_member's_sign": {"agree": 8, "disagree": 0}, "on_each_pair's_order": {"agree": 24, "disagree": 0, "too_close_to_tell": 4}, "mean_difference": 7.13, "mean_absolute_difference_as_percent_of_the_mean_size": 5.0, "mean_absolute_difference_in_changes_between_members_as_percent_of_their_mean_size": 8.2}, "ωB97M-V in C-PCM against ωB97M-V": {"on_each_member's_sign": {"agree": 8, "disagree": 0}, "on_each_pair's_order": {"agree": 24, "disagree": 0, "too_close_to_tell": 4}, "mean_difference": -1.14, "mean_absolute_difference_as_percent_of_the_mean_size": 0.8, "mean_absolute_difference_in_changes_between_members_as_percent_of_their_mean_size": 4.5}}}]}